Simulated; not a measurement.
{"formula": "Sc6Au5Ga", "space_group": "Cmmm", "property": "electric field gradients and quadrupole couplings", "method": {"name": "r²SCAN", "program": "dft", "known_error": "These runs use's own PAW data, which differ from the ground state's."}, "notes": ["The gradients are for atoms at rest. Vzz is the tensor's principal value of largest size. A coupling is the size of eQVzz/h, for the isotope's tabulated quadrupole moment Q (Stone, IAEA, INDC(NDS)-0833, 2021). A site's number counts its element's sites in the structure's order.", "Spin–orbit coupling is left out, which can move the gradients at and beside Au. In our tests it moved some heavy elements' by next to nothing, and Bi's in Bi₂Se₃ by over half."], "caution": "Some of these results are doubtful; see the notes after them.", "values": {"sites": {"Sc1": {"Vzz_1e21_V_per_m2": -0.98, "asymmetry": 0.84, "isotope": "45Sc", "quadrupole_coupling_size_MHz": 5.2, "highest_NQR_line_MHz": 1.03}, "Sc2": {"Vzz_1e21_V_per_m2": 1.38, "asymmetry": 0.05, "isotope": "45Sc", "quadrupole_coupling_size_MHz": 7.33, "highest_NQR_line_MHz": 1.57}, "Au1": {"Vzz_1e21_V_per_m2": -5.04, "asymmetry": 0.84, "Vzz_axis": "along c", "isotope": "197Au", "quadrupole_coupling_size_MHz": 66.7, "highest_NQR_line_MHz": 37.0}, "Au2": {"Vzz_1e21_V_per_m2": 2.12, "asymmetry": 0.15, "Vzz_axis": "along c", "isotope": "197Au", "quadrupole_coupling_size_MHz": 28.0, "highest_NQR_line_MHz": 14.1}, "Au3": {"Vzz_1e21_V_per_m2": -4.16, "asymmetry": 0.04, "Vzz_axis": "along a", "isotope": "197Au", "quadrupole_coupling_size_MHz": 55.0, "highest_NQR_line_MHz": 27.5}, "Ga": {"Vzz_1e21_V_per_m2": 1.56, "asymmetry": 0.08, "isotope": "69Ga", "quadrupole_coupling_size_MHz": 6.47, "highest_NQR_line_MHz": 3.24}}}, "structure": {"cell": {"a": 4.75, "b": 14.376, "c": 6.792}, "sites": [["Sc", "4k", 0, 0, 0.2431], ["Sc", "8n", 0, 0.3327, 0.2529], ["Au", "2b", 0.5, 0, 0], ["Au", "4i", 0, 0.1725, 0], ["Au", "4j", 0, 0.1527, 0.5], ["Ga", "2c", 0.5, 0, 0.5]], "relaxed_in": "r²SCAN", "starting_structure": "a calculated one from the Alexandria database"}, "ground_state": {"method": "r²SCAN", "program": "dft", "energy_above_hull_meV_per_atom": 4, "magnetic_order": "none"}, "notes_on_the_results": {"notes": ["At Au1, a coarser mesh of k-points changes the gradient by 9%.", "At Au2, a coarser mesh of k-points changes the gradient by 11%.", "At Au3, a coarser mesh of k-points changes the gradient by 12%.", "By Löwdin's projections in the DFT code, Au1's d orbitals hold 9.60 electrons, and dxy + dx²−y² − (dxz + dyz)/2 − dz² is 0.00, with z along the axis of Vzz; Au2's d orbitals hold 9.59 electrons, and dxy + dx²−y² − (dxz + dyz)/2 − dz² is 0.00, with z along the axis of Vzz; Au3's d orbitals hold 9.58 electrons, and dxy + dx²−y² − (dxz + dyz)/2 − dz² is +0.01, with z along the axis of Vzz. These counts move charge from anions to cations, so they compare only between sites with like neighbours, and to about 0.03 electron. A positive imbalance makes Vzz more positive, but uneven p orbitals, which aren't counted, often outweigh it.", "The gradient at Au1, Au2 and Au3 is less sure than the known error says. Those of linear gold(I) were 11 to 38% too small, and those of square-planar gold(III) up to 1.9 mm/s off, most of all where the measured one is near zero.", "At Sc1, Sc2 and Ga, a coarser mesh of k-points may change the gradient by up to a quarter, or by 0.04 × 10²¹ V/m² where it is small.", "Where the asymmetry is near 1, Vzz's sign and axis say little."]}, "run_times": {"this_property": ["r²SCAN single point with electric field gradients (12 atoms, 900 k-points): 86 s on 4 vCPUs (Intel Xeon).", "r²SCAN single point with electric field gradients on a coarser k-mesh as a check (12 atoms, 384 k-points): 64 s on 4 vCPUs (Intel Xeon).", "r²SCAN single point (12 atoms, 384 k-points): 19 s on 16 vCPUs (AMD EPYC).", "Together these used 15 vCPU-minutes."]}}